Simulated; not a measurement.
{"formula": "Ag3SbS4", "space_group": "Pmn2_1", "property": "relaxed structure and formation energy", "method": {"name": "r²SCAN", "program": "dft", "known_error": "On compounds other than oxides and halides in our tests, it missed measured formation enthalpies by 0.06 eV per atom and volumes by 1.6% on average. Its competing phases and elements may have used any of our builds. Put on one zero, their energies agreed within 0.13 meV per atom in nine of ten, but about one magnetic run in fifty ended in another state."}, "notes": ["A learned potential took the relaxation's first steps, and DFT finished it. No distortion of lower symmetry was looked for, except any that an order of spins or orbitals brings, so the crystal may be unstable against one.", "The values with spin–orbit coupling rest on a further run, with no atom moved. All the others leave it out.", "The hull is built from a list of measured and predicted phases of these elements, in the same method. Most of those were relaxed by a learned potential and then loosely by DFT, which in a few left the potential's cell as it was.", "In our tests the cohesive energies of 22 transition metals missed by 0.4 eV per atom on average, and a compound carries its elements' errors in proportion.", "A label such as Ag1 counts that element's sites, in the structure's order.", "The formation energy is relative to fcc Ag, rhombohedral Sb and orthorhombic S₈.", "r²SCAN puts Cu's and Ag's filled d levels too high, so such a compound's gap is typically 0.6 to 1.1 eV too narrow, and can close."], "caution": "Some of these results are doubtful; see the notes after them.", "structure": {"cell": {"a": 8.063, "b": 7.106, "c": 6.762}, "sites": [["Ag", "2a", 0, 0.1532, 0], ["Ag", "4b", 0.2424, 0.3209, 0.4792], ["Sb", "2a", 0, 0.8233, 0.4928], ["S", "2a", 0, 0.1339, 0.6206], ["S", "2a", 0, 0.8206, 0.1428], ["S", "4b", 0.2404, 0.6618, 0.6065]], "relaxed_in": "r²SCAN", "before_relaxation": {"source": "a calculated one from the Open Quantum Materials Database", "space_group": "Pmn2_1", "cell": {"a": 8.125, "b": 7.185, "c": 6.787}, "sites": [["Ag", "2a", 0, 0.1586, 0], ["Ag", "4b", 0.2404, 0.3175, 0.4675], ["Sb", "2a", 0, 0.8237, 0.4807], ["S", "2a", 0, 0.1332, 0.6146], ["S", "2a", 0, 0.8225, 0.1267], ["S", "4b", 0.2401, 0.6576, 0.5945]]}}, "values": {"formation_energy_eV_per_atom": -0.182, "energy_above_hull_meV_per_atom": 9, "cohesive_energy_eV_per_atom": 3.05, "band_gap_eV": 0.52, "gap_is_direct": true, "least_direct_gap_eV": 0.52, "density_g_per_cm3": 4.92, "volume_Å3_per_atom": 24.21, "magnetic_order": "none", "formation_energy_with_spin_orbit_eV_per_atom": -0.178, "band_gap_with_spin_orbit_eV": 0.51, "least_direct_gap_with_spin_orbit_eV": 0.51, "dimensions_of_bonding": 3, "is_polar": true, "nearest_neighbours_Å": {"Sb–S": 2.37, "Ag–S": 2.53}, "neighbours": {"Ag1": "4 S (1 at 2.55 and 3 at 2.57 Å) [AgS₄ tetrahedron]", "Ag2": "4 S at 2.53 to 2.57 Å [AgS₄ tetrahedron, angles 103 to 116°]", "Sb": "4 S (2 at 2.37 and 2 at 2.38 Å) [SbS₄ tetrahedron]", "S1": "1 Sb at 2.37 Å and 3 Ag (2 at 2.55 and 1 at 2.57 Å)", "S2": "1 Sb at 2.37 Å and 3 Ag (1 at 2.55 and 2 at 2.56 Å)", "S3": "1 Sb at 2.38 Å and 3 Ag (1 at 2.53 and 2 at 2.57 Å)"}, "shortest_distances_of_other_pairs_Å": {"Ag–Ag": 3.91}, "lowest_mixture_of_other_formulas": [{"formula": "Ag3SbS3", "space_group": "P2_1/c", "share_of_atoms": 0.583, "formation_energy_eV_per_atom": -0.218, "structure_is_from": "the Materials Project"}, {"formula": "AgS2", "space_group": "Pa-3", "share_of_atoms": 0.25, "formation_energy_eV_per_atom": -0.08, "structure_is_by_analogy": true}, {"formula": "AgSbS2", "space_group": "C2/c", "share_of_atoms": 0.167, "formation_energy_eV_per_atom": -0.264, "structure_is_from": "the Materials Project"}], "energy_above_that_mixture_meV_per_atom": 9}, "notes_on_the_results": {"notes": ["With a gap as narrow as this crystal's, r²SCAN can put the wrong valley lowest, as it does in Ge.", "Through its 4 S, each Ag shares corners with 8 Ag (Ag–S–Ag 100 to 112°) and 4 Sb. Through its 4 S, Sb shares corners with 12 Ag.", "Another structure of this formula, one built by analogy with a form of Cu₃SbS₄, in space group I-42m, lies 5 meV per atom above the crystal, which counts as a tie, and has nearly the same volume.", "The relaxed crystal is itself among the listed phases, one built by analogy with a form of Ag₃AsS₄.", "No moments survive from a start with parallel spins.", "The band gap is direct, at Γ."]}, "run_times": {"relaxation_and_ground_state": ["The learned potential PET-MAD, first guess at the structure, which DFT may not use (16 atoms): 13 s on 4 vCPUs (AMD EPYC).", "r²SCAN single point, 4 runs (16 atoms): from 14 s (36 k-points) to 98 s (96 k-points) on 4 vCPUs, summing to 3.5 min.", "r²SCAN relaxation (16 atoms, 48 k-points, 5 steps): 45 s on 4 vCPUs (Intel Xeon).", "r²SCAN single point with band energies (16 atoms, 72 k-points, bands at 93 k-points): 25 s on 16 vCPUs (AMD EPYC).", "r²SCAN single point with band energies (16 atoms, 72 k-points, bands at 4 k-points): 17 s on 4 vCPUs (AMD EPYC).", "r²SCAN+SOC single point with band energies (16 atoms, 36 k-points, bands at 11 k-points): 28 s on 16 vCPUs (AMD EPYC).", "Together these used 33 vCPU-minutes."]}}